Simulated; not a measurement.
{"formula": "Sc5Sb", "space_group": "Cmmm", "property": "optical response and colour of a metal", "method": {"name": "r²SCAN", "program": "dft", "known_error": "In our tests on 21 metals, its reflectance near 633 nm missed the measured one by 4 percentage points in the median, but by 19 to 28 in copper, TiN and AuAl₂, and in an earlier test by 38 in VN."}, "notes": ["The spectrum is that of independent particles, without local fields or spin–orbit coupling. The free electrons' damping isn't calculated, but taken as 0.1 eV. The transitions between bands are smeared by 0.1 eV, and their lifetimes, which would smooth peaks and dips, are left out.", "A reflectance is a flat surface's at normal incidence, and the colour is that of its mirror reflection in daylight. They and ε are means over polarisations. The film is free-standing and has that mean ε, and the sunlight is AM1.5G. The sphere is far smaller than the wavelength, and a value for a range is a mean over photon energy.", "These are the figures of the magnetic order that is given, and can change much with that order. The plasma energy and colour can be far off if the moments are false.", "The lowest plasmon is taken as the first energy at which ε₁ rises through zero with an ε₂ under 2, or under 5 if that zero is sharp. The strongest peak of energy loss can lie far higher. Over 8 eV ε₁ often grazes zero, so the plasmon can be many eV wide, and another zero could have counted. Its energy hasn't been tested against measurement.", "The remaining notes are on the crystal's structure and ground state.", "r²SCAN can give a metal moments that are too large, or that the real one lacks, and can choose the wrong order."], "caution": "The crystal's structure or ground state is in some doubt; see the notes after the results.", "structure": {"cell": {"a": 4.443, "b": 14.408, "c": 4.407}, "sites": [["Sc", "2a", 0, 0, 0], ["Sc", "4i", 0, 0.3334, 0], ["Sc", "4j", 0, 0.1637, 0.5], ["Sb", "2c", 0.5, 0, 0.5]], "relaxed_in": "r²SCAN", "starting_structure": "a calculated one from the Alexandria database"}, "values": {"unscreened_plasma_energy_of_free_electrons_eV": 2.47, "polarisation_of_plasmon_and_onset": "none, as they are those of the mean ε", "lowest_plasmon_eV": 14.12, "interband_onset_eV": null, "reflectance_percent": {"450 nm": 40, "550 nm": 43, "633 nm": 47, "650 nm": 48}, "permittivity_at_633_nm": {"ε1": -0.57, "ε2": 12}, "interband_ε2": {"0.5 eV": 62, "0.75 eV": 49, "1 eV": 34, "1.25 eV": 20, "1.5 eV": 15, "2 eV": 12, "3 eV": 10, "5 eV": 7.2}, "plasmonic_quality_−ε1/ε2_at_633_nm": 0.05, "colour_CIELAB": {"L*": 72, "a*": 2, "b*": 4, "C*": 5}, "sunlight_absorbed_by_an_opaque_piece_percent": 47, "daylight_through_a_10_nm_film_percent": 38, "width_of_hyperbolic_range_eV": 0.0, "absorption_of_a_small_sphere_in_water_um2_per_um3": {"400 to 700 nm": 20, "700 to 1350 nm": 7.5}, "mean_interband_ε2_from_800_to_2500_nm": 34}, "ground_state": {"method": "r²SCAN", "program": "dft", "energy_above_hull_meV_per_atom": 94, "magnetic_order": "ferromagnetic", "kind_of_order_is_decided_in_this_method": false}, "notes_on_the_results": {"notes": ["The free electrons' plasma energy is 2.47 eV (2.5 along a, 2.4 along b and 2.5 along c). The mean ε₁ first rises through zero at 0.48 eV, but with an ε₂ of 68 that is too damped to count as a plasmon. The lowest zero that is sharp, or has little loss, is the plasmon at 14.12 eV.", "The mean ε₂ of the transitions between bands is already over 1 at 0.3 eV, the lowest energy that is looked at, so no onset is given. A clear window, in which it stays under 1 just above the plasmon, is looked for only where the plasmon lies under 5 eV.", "At 633 nm, by axis, ε is 0.94 + 12i along a, −3.4 + 12i along b and 0.77 + 14i along c. Depending on the polarisation, it reflects 43% along a, 52% along b and 46% along c, a contrast of 9 points.", "The absorption of a small sphere of it in water has no strong, clear peak between 0.5 and 5 eV, but rises to 68 μm² per μm³ by 5 eV. The sphere's plasmon needs ε₁ near −3.5 and a small ε₂.", "From 1.44 eV to 2.62 eV, ε₁ is negative for one polarisation and positive for another, and that is the widest of several such stretches. But to count as hyperbolic it has to be larger in size than ε₂ in both, and no such range is 0.05 eV wide. Within that stretch it comes nearest at 1.64 eV, where ε is −1.2 + 14i along a, −4.6 + 16i along b and 2.7 + 16i along c.", "The remaining notes are on the crystal's structure and ground state.", "The magnetic order is undecided, since the lowest states are too close to rank with confidence."]}, "run_times": {"this_property": ["r²SCAN single point with independent-particle optics (6 atoms, 720 k-points, 360-point k-mesh for the optics, 103 bands, k·p interpolation between the k-points, spin-polarised): 46 s on 16 vCPUs (AMD EPYC)."]}}